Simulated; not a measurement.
{"formula": "CsBa2Ta3O10", "space_group": "P4/mmm", "property": "point defect", "of": {"defect": "interstitial Ta"}, "method": {"name": "HSE06 supercell at one k-point, with the atoms held where r²SCAN left them after a search in PBEsol, and corrected for its size", "program": "VASP 6.6.1, with our DFT code for the band gap and the permittivities, and pydefect 0.10.1 for the correction"}, "notes": ["Charges from +5 to +1 were calculated, in a supercell of 128 atoms whose images lie 11.2 Å apart. There, at one mean-value k-point, away from Γ, VASP relaxed eleven defect structures with PBEsol, and then, with r²SCAN, the best at each charge that the defect held. A relaxation stops, often at its first step in the second functional, once it is predicted to gain under 4 meV more in the first or 8 meV in the second, and that gain is counted. One that runs out of steps may have up to 50 meV left. The size correction (after Kumagai and Oba) uses a static permittivity of 15 to 35 by axis.", "Each charge's spin was chosen at a k-point that splits degenerate levels, and in PBEsol unless another came close there, so a higher one may be the true one. Only its likeliest places were calculated, so a lower one may have been missed. Only the nearest neighbours are listed, so longer bonds may be left out.", "In such a compound of Ta, HSE06's gap may be too wide as well as too narrow, and the levels' depths err with it.", "The remaining notes are on the crystal's structure and ground state.", "The gap in r²SCAN is typically 20 to 30% too narrow, by our tests."], "caution": "Some of these results are doubtful; see the notes after them.", "values": {"host_band_gap_eV": 3.38, "stable_charges": null, "transition_levels": [{"charges": "+5/+4", "above_valence_band_eV": null, "below_conduction_band_eV": null}, {"charges": "+4/+3", "above_valence_band_eV": null, "below_conduction_band_eV": null}, {"charges": "+3/+2", "above_valence_band_eV": null, "below_conduction_band_eV": null}, {"charges": "+2/+1", "above_valence_band_eV": null, "below_conduction_band_eV": null}, {"charges": "+1/0", "above_valence_band_eV": null, "below_conduction_band_eV": null}]}, "structure": {"cell": {"a": 3.963, "c": 15.901}, "sites": [["Cs", "1a", 0, 0, 0], ["Ba", "2g", 0, 0, 0.3566], ["Ta", "1d", 0.5, 0.5, 0.5], ["Ta", "2h", 0.5, 0.5, 0.2109], ["O", "2e", 0, 0.5, 0.5], ["O", "2h", 0.5, 0.5, 0.1001], ["O", "2h", 0.5, 0.5, 0.376], ["O", "4i", 0, 0.5, 0.2357]], "relaxed_in": "r²SCAN", "starting_structure": "a calculated one, made by putting other elements into a structure from the Materials Project or the Crystallography Open Database and relaxing it with the learned potential PET-OMat"}, "ground_state": {"method": "r²SCAN", "program": "our DFT code", "energy_above_hull_meV_per_atom": 0, "magnetic_order": "none"}, "notes_on_the_results": {"notes": ["VASP then ran HSE06 on two of the defect's structures and on the perfect cell, with the atoms held. Those are the states that were stable in r²SCAN or might become so, with any other spin that lay lowest in PBEsol but that neither of the two could hold, and the hybrid hasn't tested any other charge. The valence-band top is the perfect cell's highest level, moved by r²SCAN's step from its k-point to the true top, and the gap of 3.4 eV is HSE06's by our DFT code. These values leave out spin–orbit coupling, which hardly changes the ground state's gap.", "As the Fermi level rises through the gap, the defect's charge seems to go from +5 to +4, then +3, then +2, then +1, then 0. (+5/+4) isn't settled: at a charge of +4, the study in r²SCAN, with self-interaction taken out, traps its electron, and the hybrid binds it less than that study does, and by under 0.6 eV if at all, on a structure from that study. (+4/+3) isn't settled: at a charge of +4, the study in r²SCAN, with self-interaction taken out, traps its electron, and the hybrid binds it less than that study does, and by under 0.6 eV if at all, on a structure from that study. (+3/+2) isn't settled: at a charge of +3, a further electron may well be held like the one before it, but this method can't show by how much. (+2/+1) isn't settled: at a charge of +2, a further electron may well be held like the one before it, but this method can't show by how much. (+1/0) isn't settled: at a charge of +1, a further electron may well be held like the one before it, but this method can't show by how much. It isn't known whether the defect can turn negative.", "Counting from the valence-band top, the study from r²SCAN's energies, in the same gap, has (+5/+4) at 2.95 eV; (+4/+3) not settled; (+3/+2) not settled; (+2/+1) not settled; (+1/0) not settled. That study's energy at a charge of +4 isn't plain r²SCAN's, whose self-interaction tends to spread a carrier. The trapped electron's energy is taken from its orbital, as calculated in the same structure without that carrier. Not all of that study's levels are settled.", "At a charge of +5, it has 8 O at 2.05 to 2.27 Å, and 4 O atoms have moved 1.0 Å towards it.", "With self-interaction taken out, the study in r²SCAN traps an electron 0.43 eV from the conduction-band bottom, at a charge of +4. Methods can differ by half an eV or more on such a carrier, even on one structure.", "Where Ta has a partly filled d or f shell, its levels are less sure, since its structures and spins come from semilocal functionals, and a hybrid too can misplace such a shell. At a charge of +5 the correction for the cell's size is 0.9 eV. It takes the charge as a point, and hasn't been tested here at so high a charge, so what rests on that state is less sure than usual.", "These further numbers aren't settled. A state at a charge of +4 isn't counted, since a carrier is bound less than in r²SCAN with its self-interaction taken out. If it is counted, then by HSE06's own states, at +5 and +4, (+5/+4) lies 0.12 eV below the conduction-band bottom."], "on_the_method": {"known_error": "This sort of defect wasn't checked systematically, but donors' levels deeper than 0.1 eV were 0.3 eV from measured ones on average, and anion vacancies' 0.5 eV."}}, "run_times": {"this_property": ["Our DFT code, HSE06 single point with band energies (16 atoms, 36 k-points, bands at 3 k-points): 77 s on 16 vCPUs (Intel Xeon).", "Our DFT code, r²SCAN single point with band energies (16 atoms, 98 k-points, bands at 4 k-points): 19 s on 4 vCPUs (Intel Xeon).", "Our DFT code, r²SCAN DFPT Γ-point phonons, permittivity and Born charges with their ground state (16 atoms, 64 k-points, further k-points of its own for the field's response): 50 s on 16 vCPUs (Intel Xeon).", "pydefect, finite-size charge corrections, 20 runs: 2 to 4 s each on 4 vCPUs, summing to 53 s.", "Its runs, timed or not, include those on the perfect crystal, and the semilocal search for the defect's structures."]}}